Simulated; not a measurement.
{"formula": "Cs2FeGaS4", "space_group": "C2", "property": "effective masses", "method": {"name": "r²SCAN+rVV10 without spin–orbit coupling or phonons, as the bare bands' conductivity masses, averaged over each edge's carriers at 300 K", "program": "The DFT code and BoltzTraP2 26.3.1"}, "notes": ["A carrier's mass is the harmonic mean over directions.", "The distance to the next band is the least at one k-point, among the states within 0.1 eV of the edge.", "The moments are held in their order, which a real crystal may have lost at 300 K. Another order, even of nearly the same energy, can halve or double a heavy mass.", "Values are capped at 50 mₑ. A heavier mass is only rough, and the interpolation's noise can make it far too light.", "The remaining notes are on the crystal's structure and ground state.", "Without a U, the gap in r²SCAN+rVV10 of a compound with moments on an open d shell can be several times too narrow.", "r²SCAN+rVV10 can choose the wrong magnetic order, or give one to a crystal that really has none."], "caution": "Some of these results are doubtful; see the notes after them.", "structure": {"cell": {"a": 7.36, "b": 12.17, "c": 5.773, "beta": 112.72}, "sites": [["Cs", "2a", 0, 0, 0], ["Cs", "2b", 0, 0.2905, 0.5], ["Fe", "2a", 0, 0.6426, 0], ["Ga", "2b", 0, 0.6484, 0.5], ["S", "4c", 0.1843, 0.5433, 0.3452], ["S", "4c", 0.1847, 0.7475, 0.8454]], "relaxed_in": "r²SCAN+rVV10", "starting_structure": "a calculated one from the Alexandria database"}, "values": {"electron_mass_mₑ": 32, "electron_masses_by_direction_mₑ": {"at 14° from [10−1]": 15, "along b": 46, "along [101]": "over 50"}, "electron_density_of_states_mass_mₑ": 14, "effective_density_of_conduction_states_at_300_K_per_cm3": 1.4e+21, "distance_to_the_next_conduction_band_of_its_spin_eV": 0.09, "hole_mass_mₑ": 7.0, "hole_masses_by_direction_mₑ": {"at 7° from [10−1]": 4.0, "at 22° from [101]": 9.6, "along b": 14}, "hole_density_of_states_mass_mₑ": 8.0, "effective_density_of_valence_states_at_300_K_per_cm3": 5.7e+20, "distance_to_the_next_valence_band_of_its_spin_eV": 0.01}, "ground_state": {"method": "r²SCAN+rVV10", "program": "dft", "energy_above_hull_meV_per_atom": 60, "magnetic_order": "antiferromagnetic"}, "notes_on_the_results": {"notes": ["Electrons: 14.9 mₑ at 14° from [10−1], 46.5 along b and 170 along [101], with a harmonic mean of 31.8. Their density-of-states mass, with all bands and valleys, is 14.4 mₑ. At the edge's own wavevector, the next band of its spin lies 0.13 eV higher. Among the states within 0.1 eV of the edge, that vertical distance falls to about 0.09 eV.", "The gap of these bands, 1.63 eV, is well under HSE06's, 2.95, but HSE06 can overstate the gaps of such compounds, so either may be the nearer.", "The magnetic cell is twice as large as the crystal's primitive cell. That folds the bands, so the next band can be the same one, brought from another wavevector."], "on_the_method": {"known_error": "We have no test on magnets or on bands as narrow as its electrons' and holes', whose masses depend strongly on the functional, and whose real carriers often hop as small polarons."}}, "run_times": {"this_property": ["r²SCAN+rVV10 single point with band energies, 6 runs (16 atoms, 80 k-points, spin-polarised): from 20 s (bands at 1 k-point) to 2.8 min (bands at 320 k-points) on 16 vCPUs, summing to 8.2 min.", "BoltzTraP2, band interpolation and Boltzmann transport (16 atoms, 16 bands, 384 irreducible k-points): 12 s on 4 vCPUs (Intel Xeon).", "Together these used 2.2 vCPU-hours."]}}